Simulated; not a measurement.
{"material": "amorphous Al₀.₈Lu₀.₂O₁.₅ on Si", "family": "amorphous insulators on silicon, germanium and other cubic channels", "design": {"channel": "Si", "host": "Al", "guest": "Lu", "share": 0.2, "nitrogen": 0}, "what": "one periodic stack of amorphous Al₀.₈Lu₀.₂O₁.₅ and Si(001), with two interfaces", "formula": "Al40Lu10O91Si88", "method": "A stack is periodic, with two abrupt interfaces on Si(001), and has no native oxide, interlayer, hydrogen or fixed charge. The insulator has just enough extra anions to take the electrons of the faces' cut bonds. The insulator was melted and quenched between the faces by the learned potential PET-MAD, with every mass set to 25 u, under restraints that keep the channel whole, its back bonds free of anions, the anions apart and the film unpolarised. Then r²SCAN relaxed it for up to about eight steps at one k-point, with the channel's inner planes held, and lined up the two sides by the potentials at their atoms. The insulator's edges are medians over 6 cells of the glass alone, which PET-MAD quenched and r²SCAN relaxed. They are from PBE0 with 1/ε∞ of exact exchange, in one snapshot of PET-MAD's zero-point and 300 K vibrations. The channel's edges are HSE06's at r²SCAN's lattice, with the valence edge raised as spin–orbit coupling raises r²SCAN's. The code is our DFT code, but for the channel's lattice and spin–orbit shift and the glass's ε∞, which are VASP's.", "check_against_measurements": {"summary": "This method failed its check, against internal photoemission from one group on 12 channels and photoemission from seven groups on silicon. Between channels, a change in the insulator's conduction edge over the channel's valence edge was 0.68 eV off (root mean square), where 0.5 was allowed and predicting no change gives 0.70. A change of insulator was 0.69 eV off for electrons, against 0.64, and 0.87 for holes, against 0.92. Without silica, both were about twice as far off as predicting no change. Against internal photoemission, the conduction edges of insulators other than silica lay 0.5 eV too low on silicon, on average, and 0.5 eV too high on germanium. Barriers for holes were 0.7 eV too high on average, and Al₂O₃'s and HfO₂'s on silicon 0.9 to 2.3 eV too high. Nine of the alloy channels weren't compared, SiGe among them. The channel's gap, which the barrier for electrons subtracts, is unchecked, as are the density, the permittivity and the bonds.", "properties": {}}, "caveats": ["The potential feels no long-range field, and it sets where the ions near the interface end up, and so the interface's dipole. Melting eight pairs again in r²SCAN moved their mean barriers by up to 0.7 eV, and the standard errors leave that out.", "A stack has a gap if r²SCAN gives it over 0.3 eV at its one k-point. The others are averaged in, and the mean is unsound if they are the majority.", "By our own rule, a cell is partly crystallised if its cations' strongest Bragg peak is over half a perfect crystal's. Glassy ones have 0.15 to 0.4 of it, and some lie between.", "The hybrid's gaps of these glasses can miss those of real films by about 2 eV either way. Silica's is 9.9 eV against a measured 8.9 (Afanas'ev and Stesmans, 2000)."], "why_null": "On silicon, melts by this potential put the conduction edges of Al₂O₃, AlN and ZrO₂ 0.9 to 1.7 eV below those from internal photoemission, so such melts' barriers are left null where the cations are mostly Al or mostly Zr.", "against_photoemission": "This very pair wasn't compared. In the check's Al₂O₃ on Si, the insulator's conduction edge over the channel's valence edge is 1.37 eV below the median of 4 series of measurements (whose values span 0.6 eV), and the barrier for holes is 1.87 eV above the median of 6 series of measurements (whose values span 1.0 eV). This design may miss by another amount.", "this_stack": {"electron_barrier_ev": null, "hole_barrier_ev": null, "r2scan_gap_at_one_k_point_ev": 0.946}, "mean_of_all_stacks": {"electron_barrier_ev": null, "hole_barrier_ev": null, "percent_with_a_gap": 80.0}, "partly_crystallised": false, "strongest_bragg_peak_of_the_cations": 0.195, "mean_atom_of_the_channel_faces": {"bonds_to_insulator_anions": 2.0, "bonds_to_insulator_cations": 0.0, "bonds_along_the_face": 0.0, "share_with_under_four_bonds": 0.0}, "largest_force_left_ev_angstrom": 0.072, "quench_ps": 13.8, "structure_from_learned_potential": {"lattice_angstrom": [[10.88, 0.0, 0.0], [0.0, 10.88, 0.0], [0.0, 0.0, 31.075]], "sites_fractional": [["Si", 0.0262, 0.9938, 0.4355], ["Si", 0.217, 0.2173, 0.4486], ["Si", 0.9625, 0.4762, 0.4428], ["Si", 0.278, 0.762, 0.43], ["Si", 0.4667, 0.9774, 0.438], ["Si", 0.7734, 0.2518, 0.4439], ["Si", 0.5236, 0.522, 0.4388], ["Si", 0.7294, 0.7264, 0.4376], ["Si", 0.1218, 0.3741, 0.4023], ["Si", 0.365, 0.127, 0.3975], ["Si", 0.1313, 0.8664, 0.3887], ["Si", 0.3874, 0.6201, 0.3902], ["Si", 0.6284, 0.3663, 0.3992], ["Si", 0.8766, 0.1138, 0.3969], ["Si", 0.6211, 0.8747, 0.396], ["Si", 0.8677, 0.6157, 0.3941], ["Si", 0.0011, 0.2483, 0.3534], ["Si", 0.2509, 0.0029, 0.349], ["Si", 0.9952, 0.7429, 0.3502], ["Si", 0.2467, 0.4949, 0.3529], ["Si", 0.4976, 0.2491, 0.3535], ["Si", 0.7477, 0.9985, 0.3517], ["Si", 0.5041, 0.7525, 0.3486], ["Si", 0.7442, 0.4925, 0.3505], ["Si", 0.125, 0.125, 0.3063], ["Si", 0.375, 0.375, 0.3063], ["Si", 0.125, 0.625, 0.3063], ["Si", 0.375, 0.875, 0.3063], ["Si", 0.625, 0.125, 0.3063], ["Si", 0.875, 0.375, 0.3063], ["Si", 0.625, 0.625, 0.3063], ["Si", 0.875, 0.875, 0.3063], ["Si", 0.0, 0.0, 0.2626], ["Si", 0.25, 0.25, 0.2626], ["Si", 0.0, 0.5, 0.2626], ["Si", 0.25, 0.75, 0.2626], ["Si", 0.5, 0.0, 0.2626], ["Si", 0.75, 0.25, 0.2626], ["Si", 0.5, 0.5, 0.2626], ["Si", 0.75, 0.75, 0.2626], ["Si", 0.125, 0.375, 0.2188], ["Si", 0.375, 0.125, 0.2188], ["Si", 0.125, 0.875, 0.2188], ["Si", 0.375, 0.625, 0.2188], ["Si", 0.625, 0.375, 0.2188], ["Si", 0.875, 0.125, 0.2188], ["Si", 0.625, 0.875, 0.2188], ["Si", 0.875, 0.625, 0.2188], ["Si", 0.0, 0.25, 0.1751], ["Si", 0.25, 0.0, 0.1751], ["Si", 0.0, 0.75, 0.1751], ["Si", 0.25, 0.5, 0.1751], ["Si", 0.5, 0.25, 0.1751], ["Si", 0.75, 0.0, 0.1751], ["Si", 0.5, 0.75, 0.1751], ["Si", 0.75, 0.5, 0.1751], ["Si", 0.125, 0.125, 0.1313], ["Si", 0.375, 0.375, 0.1313], ["Si", 0.125, 0.625, 0.1313], ["Si", 0.375, 0.875, 0.1313], ["Si", 0.625, 0.125, 0.1313], ["Si", 0.875, 0.375, 0.1313], ["Si", 0.625, 0.625, 0.1313], ["Si", 0.875, 0.875, 0.1313], ["Si", 0.9981, 0.0041, 0.0864], ["Si", 0.2475, 0.2548, 0.0848], ["Si", 0.999, 0.5047, 0.0874], ["Si", 0.2465, 0.7518, 0.09], ["Si", 0.4949, 0.0058, 0.0874], ["Si", 0.7469, 0.2559, 0.0857], ["Si", 0.4988, 0.5001, 0.086], ["Si", 0.7513, 0.7508, 0.0873], ["Si", 0.1276, 0.3917, 0.0415], ["Si", 0.3722, 0.1301, 0.0399], ["Si", 0.1245, 0.873, 0.0453], ["Si", 0.37, 0.6318, 0.0463], ["Si", 0.6214, 0.3816, 0.0386], ["Si", 0.8801, 0.1358, 0.042], ["Si", 0.6282, 0.8821, 0.0467], ["Si", 0.8734, 0.6264, 0.0421], ["Si", 0.9833, 0.2884, 0.9993], ["Si", 0.2737, 0.9675, 0.0021], ["Si", 0.0145, 0.737, 0.9998], ["Si", 0.2341, 0.5406, 0.9967], ["Si", 0.5187, 0.2327, 0.9946], ["Si", 0.7305, 0.0274, 0.003], ["Si", 0.4865, 0.7695, 0.0065], ["Si", 0.7686, 0.4903, 0.9952], ["Al", 0.1207, 0.6315, 0.5057], ["O", 0.8538, 0.4478, 0.5792], ["O", 0.707, 0.7869, 0.9016], ["O", 0.5986, 0.6278, 0.704], ["O", 0.9819, 0.1467, 0.8831], ["O", 0.4904, 0.126, 0.8179], ["O", 0.5283, 0.867, 0.8394], ["O", 0.3938, 0.8807, 0.9869], ["Al", 0.7159, 0.5626, 0.673], ["O", 0.3912, 0.698, 0.7228], ["Al", 0.225, 0.4103, 0.8333], ["Lu", 0.7706, 0.4868, 0.7957], ["O", 0.0893, 0.302, 0.5716], ["Lu", 0.7198, 0.9178, 0.8345], ["O", 0.3817, 0.4255, 0.5746], ["Al", 0.3831, 0.5261, 0.5273], ["O", 0.1853, 0.2373, 0.7626], ["O", 0.9805, 0.1264, 0.8061], ["O", 0.3831, 0.9323, 0.5784], ["O", 0.5661, 0.3462, 0.8495], ["O", 0.1474, 0.946, 0.8732], ["O", 0.0393, 0.685, 0.8652], ["Lu", 0.328, 0.1999, 0.6595], ["Al", 0.1057, 0.4536, 0.67], ["O", 0.054, 0.2627, 0.9556], ["Al", 0.38, 0.5789, 0.9106], ["O", 0.7884, 0.9439, 0.6308], ["Lu", 0.5393, 0.8036, 0.5694], ["O", 0.3087, 0.505, 0.9532], ["O", 0.136, 0.5949, 0.7049], ["Al", 0.6994, 0.6204, 0.9017], ["O", 0.8992, 0.2076, 0.7274], ["Al", 0.9346, 0.006, 0.5996], ["O", 0.6225, 0.1243, 0.9895], ["O", 0.4878, 0.3216, 0.6496], ["O", 0.2334, 0.2254, 0.5014], ["O", 0.4031, 0.5829, 0.6414], ["O", 0.7985, 0.7827, 0.4789], ["O", 0.8207, 0.7766, 0.8025], ["O", 0.8699, 0.363, 0.4577], ["Al", 0.3761, 0.9251, 0.6374], ["O", 0.1757, 0.8391, 0.7252], ["O", 0.7874, 0.5847, 0.8549], ["O", 0.3274, 0.7298, 0.9037], ["O", 0.5401, 0.5903, 0.8885], ["O", 0.6646, 0.9337, 0.5378], ["O", 0.1184, 0.7509, 0.546], ["O", 0.3251, 0.2859, 0.8228], ["Al", 0.0883, 0.2599, 0.9015], ["O", 0.5027, 0.041, 0.4831], ["Al", 0.2795, 0.3633, 0.7395], ["Al", 0.7576, 0.1294, 0.7381], ["O", 0.5316, 0.7076, 0.9621], ["O", 0.5112, 0.8215, 0.6404], ["O", 0.0866, 0.0411, 0.7286], ["Al", 0.4813, 0.4564, 0.6197], ["O", 0.4132, 0.6674, 0.5523], ["O", 0.8186, 0.6624, 0.6444], ["Al", 0.4239, 0.9844, 0.8319], ["O", 0.1595, 0.5105, 0.6186], ["Lu", 0.4208, 0.2351, 0.8839], ["Al", 0.4767, 0.6943, 0.6715], ["Al", 0.8392, 0.866, 0.9239], ["O", 0.0126, 0.9138, 0.6428], ["O", 0.6858, 0.16, 0.6886], ["Lu", 0.1337, 0.7728, 0.9096], ["Al", 0.9357, 0.3187, 0.5951], ["Al", 0.0715, 0.5335, 0.7553], ["O", 0.7272, 0.1778, 0.4865], ["O", 0.2218, 0.6839, 0.4688], ["O", 0.9077, 0.8882, 0.5592], ["O", 0.0296, 0.8998, 0.797], ["O", 0.0195, 0.9203, 0.4806], ["Al", 0.7706, 0.5763, 0.5916], ["Al", 0.0525, 0.8961, 0.5332], ["Lu", 0.2513, 0.6758, 0.5937], ["Al", 0.2425, 0.714, 0.7009], ["O", 0.9625, 0.7925, 0.9529], ["O", 0.8912, 0.9186, 0.8735], ["Al", 0.3352, 0.1695, 0.7835], ["O", 0.6641, 0.2377, 0.7665], ["O", 0.3695, 0.8669, 0.4511], ["Al", 0.869, 0.8245, 0.658], ["Al", 0.4287, 0.0916, 0.5798], ["O", 0.2356, 0.1912, 0.9013], ["Al", 0.2397, 0.0348, 0.9064], ["O", 0.4762, 0.2703, 0.947], ["O", 0.2165, 0.5248, 0.5345], ["O", 0.014, 0.4156, 0.7244], ["O", 0.3502, 0.4892, 0.8621], ["O", 0.2947, 0.0057, 0.794], ["Lu", 0.5617, 0.3066, 0.7125], ["Al", 0.9149, 0.6736, 0.833], ["Lu", 0.495, 0.8291, 0.9098], ["O", 0.569, 0.5568, 0.795], ["Al", 0.507, 0.4936, 0.843], ["O", 0.873, 0.1632, 0.6007], ["O", 0.7787, 0.9926, 0.7667], ["O", 0.2263, 0.3545, 0.6851], ["O", 0.8679, 0.3796, 0.9887], ["Al", 0.8772, 0.1969, 0.8439], ["O", 0.3938, 0.0108, 0.8882], ["O", 0.9486, 0.5765, 0.7874], ["O", 0.2031, 0.9743, 0.9558], ["O", 0.6395, 0.5176, 0.6233], ["O", 0.9984, 0.5508, 0.4862], ["O", 0.4737, 0.0678, 0.6362], ["Al", 0.7832, 0.8247, 0.5314], ["Al", 0.8898, 0.8713, 0.7633], ["Al", 0.1599, 0.9415, 0.7678], ["O", 0.7781, 0.9695, 0.9587], ["O", 0.3932, 0.2122, 0.7313], ["O", 0.8969, 0.8167, 0.7122], ["O", 0.9708, 0.3621, 0.6498], ["O", 0.7421, 0.5496, 0.9488], ["O", 0.756, 0.4358, 0.7066], ["O", 0.7173, 0.7012, 0.5617], ["Al", 0.1241, 0.9476, 0.6826], ["O", 0.2719, 0.7863, 0.6505], ["Al", 0.2093, 0.4129, 0.5762], ["O", 0.733, 0.1148, 0.8479], ["Al", 0.4905, 0.5847, 0.7464], ["Lu", 0.6789, 0.1028, 0.6244], ["Al", 0.8918, 0.3469, 0.6986], ["Al", 0.1698, 0.1698, 0.5501], ["Al", 0.6387, 0.2242, 0.8217], ["O", 0.625, 0.6261, 0.4547], ["O", 0.425, 0.4435, 0.7371], ["O", 0.807, 0.3271, 0.8253], ["Al", 0.0385, 0.1751, 0.7559], ["O", 0.2566, 0.0165, 0.6627], ["O", 0.1109, 0.1132, 0.4461], ["O", 0.2966, 0.1828, 0.5867], ["O", 0.1005, 0.379, 0.8649], ["Al", 0.0128, 0.0012, 0.8479], ["O", 0.2057, 0.4762, 0.78], ["O", 0.129, 0.648, 0.9794], ["O", 0.4541, 0.476, 0.4823], ["O", 0.5711, 0.1452, 0.5627], ["Al", 0.6278, 0.0811, 0.5139], ["O", 0.0832, 0.0361, 0.5626]]}, "structure_after_r2scan": {"lattice_angstrom": [[10.88, 0.0, 0.0], [0.0, 10.88, 0.0], [0.0, 0.0, 31.075]], "sites_fractional": [["Si", 0.0281, 0.9924, 0.4346], ["Si", 0.2191, 0.2149, 0.4471], ["Si", 0.9644, 0.4755, 0.4415], ["Si", 0.2806, 0.7602, 0.4294], ["Si", 0.4689, 0.9761, 0.4371], ["Si", 0.7754, 0.2514, 0.4425], ["Si", 0.5251, 0.5206, 0.4374], ["Si", 0.7298, 0.7255, 0.4363], ["Si", 0.1241, 0.3734, 0.4024], ["Si", 0.3671, 0.1257, 0.3973], ["Si", 0.1325, 0.8639, 0.3887], ["Si", 0.3884, 0.6185, 0.3898], ["Si", 0.6294, 0.3645, 0.399], ["Si", 0.8776, 0.112, 0.3967], ["Si", 0.6227, 0.8744, 0.3957], ["Si", 0.8691, 0.6156, 0.3938], ["Si", 0.0017, 0.2477, 0.3532], ["Si", 0.2507, 0.0021, 0.3489], ["Si", 0.9953, 0.7428, 0.3498], ["Si", 0.2469, 0.4948, 0.3523], ["Si", 0.4979, 0.2488, 0.3528], ["Si", 0.7481, 0.9984, 0.3511], ["Si", 0.5043, 0.7523, 0.3484], ["Si", 0.7443, 0.4927, 0.3503], ["Si", 0.125, 0.125, 0.3063], ["Si", 0.375, 0.375, 0.3063], ["Si", 0.125, 0.625, 0.3063], ["Si", 0.375, 0.875, 0.3063], ["Si", 0.625, 0.125, 0.3063], ["Si", 0.875, 0.375, 0.3063], ["Si", 0.625, 0.625, 0.3063], ["Si", 0.875, 0.875, 0.3063], ["Si", 0.0, 0.0, 0.2626], ["Si", 0.25, 0.25, 0.2626], ["Si", 0.0, 0.5, 0.2626], ["Si", 0.25, 0.75, 0.2626], ["Si", 0.5, 0.0, 0.2626], ["Si", 0.75, 0.25, 0.2626], ["Si", 0.5, 0.5, 0.2626], ["Si", 0.75, 0.75, 0.2626], ["Si", 0.125, 0.375, 0.2188], ["Si", 0.375, 0.125, 0.2188], ["Si", 0.125, 0.875, 0.2188], ["Si", 0.375, 0.625, 0.2188], ["Si", 0.625, 0.375, 0.2188], ["Si", 0.875, 0.125, 0.2188], ["Si", 0.625, 0.875, 0.2188], ["Si", 0.875, 0.625, 0.2188], ["Si", 0.0, 0.25, 0.1751], ["Si", 0.25, 0.0, 0.1751], ["Si", 0.0, 0.75, 0.1751], ["Si", 0.25, 0.5, 0.1751], ["Si", 0.5, 0.25, 0.1751], ["Si", 0.75, 0.0, 0.1751], ["Si", 0.5, 0.75, 0.1751], ["Si", 0.75, 0.5, 0.1751], ["Si", 0.125, 0.125, 0.1313], ["Si", 0.375, 0.375, 0.1313], ["Si", 0.125, 0.625, 0.1313], ["Si", 0.375, 0.875, 0.1313], ["Si", 0.625, 0.125, 0.1313], ["Si", 0.875, 0.375, 0.1313], ["Si", 0.625, 0.625, 0.1313], ["Si", 0.875, 0.875, 0.1313], ["Si", 0.9981, 0.0046, 0.0863], ["Si", 0.2482, 0.254, 0.0848], ["Si", 0.0012, 0.5036, 0.0875], ["Si", 0.2456, 0.7523, 0.0902], ["Si", 0.4973, 0.0017, 0.0863], ["Si", 0.7476, 0.2553, 0.0859], ["Si", 0.4995, 0.499, 0.0864], ["Si", 0.7512, 0.7512, 0.0871], ["Si", 0.1284, 0.3902, 0.0407], ["Si", 0.3738, 0.1294, 0.0397], ["Si", 0.1252, 0.8741, 0.0448], ["Si", 0.3674, 0.6289, 0.0472], ["Si", 0.6224, 0.3811, 0.0388], ["Si", 0.8797, 0.1359, 0.0415], ["Si", 0.6292, 0.8767, 0.0432], ["Si", 0.8755, 0.6267, 0.0428], ["Si", 0.9824, 0.2891, 0.9988], ["Si", 0.2772, 0.9665, 0.002], ["Si", 0.0157, 0.7374, 0.0], ["Si", 0.2341, 0.5414, 0.9966], ["Si", 0.5194, 0.2332, 0.9949], ["Si", 0.7306, 0.0299, 0.0017], ["Si", 0.4814, 0.7603, 0.0052], ["Si", 0.7714, 0.4901, 0.9969], ["Al", 0.1238, 0.629, 0.505], ["O", 0.8563, 0.4436, 0.5801], ["O", 0.7068, 0.7911, 0.9042], ["O", 0.6056, 0.6249, 0.7034], ["O", 0.9831, 0.1498, 0.882], ["O", 0.4876, 0.1292, 0.8178], ["O", 0.5303, 0.8736, 0.8418], ["O", 0.3979, 0.8798, 0.9849], ["Al", 0.7209, 0.5585, 0.6716], ["O", 0.3983, 0.696, 0.7218], ["Al", 0.2295, 0.4198, 0.8347], ["Lu", 0.776, 0.4967, 0.8008], ["O", 0.0916, 0.2988, 0.5701], ["Lu", 0.7218, 0.9159, 0.8343], ["O", 0.3847, 0.4252, 0.5741], ["Al", 0.3845, 0.5247, 0.5262], ["O", 0.1866, 0.2352, 0.7622], ["O", 0.9788, 0.1218, 0.8055], ["O", 0.3867, 0.9333, 0.578], ["O", 0.5675, 0.3473, 0.8482], ["O", 0.1503, 0.9498, 0.8732], ["O", 0.0566, 0.6929, 0.8644], ["Lu", 0.3321, 0.1989, 0.661], ["Al", 0.1092, 0.4509, 0.6705], ["O", 0.0533, 0.2627, 0.9549], ["Al", 0.4012, 0.5928, 0.9163], ["O", 0.794, 0.9375, 0.6307], ["Lu", 0.541, 0.8029, 0.5684], ["O", 0.3084, 0.5117, 0.9525], ["O", 0.1417, 0.5938, 0.7043], ["Al", 0.7053, 0.6246, 0.9039], ["O", 0.9031, 0.205, 0.7277], ["Al", 0.9397, 0.001, 0.5994], ["O", 0.6216, 0.1242, 0.9867], ["O", 0.4912, 0.3201, 0.6492], ["O", 0.2374, 0.2211, 0.5004], ["O", 0.4071, 0.5821, 0.6409], ["O", 0.7969, 0.7826, 0.4781], ["O", 0.8244, 0.7716, 0.8031], ["O", 0.8713, 0.3627, 0.4565], ["Al", 0.3788, 0.9239, 0.6369], ["O", 0.1852, 0.837, 0.7259], ["O", 0.8032, 0.59, 0.8592], ["O", 0.3377, 0.7381, 0.9009], ["O", 0.5526, 0.5865, 0.8879], ["O", 0.6692, 0.9339, 0.5382], ["O", 0.1219, 0.7479, 0.5459], ["O", 0.3269, 0.2944, 0.8215], ["Al", 0.087, 0.2657, 0.901], ["O", 0.5063, 0.0376, 0.4827], ["Al", 0.2857, 0.3629, 0.7408], ["Al", 0.7618, 0.1231, 0.7373], ["O", 0.5077, 0.691, 0.9587], ["O", 0.513, 0.8193, 0.6398], ["O", 0.0893, 0.0365, 0.7286], ["Al", 0.4837, 0.4548, 0.6193], ["O", 0.4155, 0.6658, 0.5518], ["O", 0.8242, 0.6587, 0.6432], ["Al", 0.4236, 0.9877, 0.8332], ["O", 0.1622, 0.5054, 0.6184], ["Lu", 0.4202, 0.2423, 0.8845], ["Al", 0.484, 0.6911, 0.671], ["Al", 0.8433, 0.8698, 0.9245], ["O", 0.018, 0.9103, 0.6431], ["O", 0.6924, 0.1558, 0.6872], ["Lu", 0.1458, 0.7749, 0.9117], ["Al", 0.9399, 0.3142, 0.5949], ["Al", 0.0751, 0.5339, 0.755], ["O", 0.7289, 0.178, 0.4854], ["O", 0.2269, 0.6823, 0.469], ["O", 0.9124, 0.8845, 0.5588], ["O", 0.0317, 0.8961, 0.797], ["O", 0.0213, 0.9186, 0.4799], ["Al", 0.7739, 0.5742, 0.5908], ["Al", 0.0566, 0.8933, 0.5325], ["Lu", 0.2539, 0.6708, 0.5937], ["Al", 0.2485, 0.7116, 0.7007], ["O", 0.9654, 0.7939, 0.9527], ["O", 0.892, 0.918, 0.8729], ["Al", 0.3374, 0.1713, 0.7844], ["O", 0.6639, 0.2255, 0.7654], ["O", 0.3706, 0.8669, 0.4501], ["Al", 0.8757, 0.8193, 0.6581], ["Al", 0.4317, 0.0927, 0.5798], ["O", 0.2345, 0.1974, 0.9002], ["Al", 0.239, 0.0417, 0.9067], ["O", 0.4747, 0.2737, 0.9474], ["O", 0.2182, 0.5214, 0.5341], ["O", 0.0122, 0.4211, 0.723], ["O", 0.3551, 0.4955, 0.864], ["O", 0.2958, 0.0062, 0.7947], ["Lu", 0.5694, 0.305, 0.7121], ["Al", 0.9284, 0.6782, 0.8346], ["Lu", 0.4965, 0.8446, 0.9126], ["O", 0.574, 0.5604, 0.7956], ["Al", 0.5078, 0.4956, 0.8435], ["O", 0.8775, 0.1577, 0.6001], ["O", 0.7808, 0.9849, 0.7654], ["O", 0.2311, 0.3545, 0.6863], ["O", 0.8685, 0.3804, 0.9859], ["Al", 0.8764, 0.1962, 0.8433], ["O", 0.395, 0.0203, 0.8894], ["O", 0.9564, 0.5773, 0.789], ["O", 0.2067, 0.9737, 0.9552], ["O", 0.641, 0.5183, 0.6221], ["O", 0.0008, 0.5505, 0.485], ["O", 0.477, 0.0663, 0.6362], ["Al", 0.7864, 0.8234, 0.5308], ["Al", 0.8933, 0.865, 0.7632], ["Al", 0.1631, 0.9387, 0.7685], ["O", 0.7824, 0.9788, 0.9567], ["O", 0.3965, 0.2127, 0.7317], ["O", 0.9033, 0.8081, 0.7123], ["O", 0.9788, 0.3526, 0.6495], ["O", 0.7406, 0.557, 0.952], ["O", 0.756, 0.4266, 0.7024], ["O", 0.7201, 0.6997, 0.5611], ["Al", 0.1302, 0.9425, 0.6831], ["O", 0.2718, 0.7853, 0.6499], ["Al", 0.2124, 0.4089, 0.5757], ["O", 0.7324, 0.1132, 0.8466], ["Al", 0.4974, 0.5843, 0.7465], ["Lu", 0.683, 0.0949, 0.6236], ["Al", 0.8952, 0.3419, 0.6979], ["Al", 0.1733, 0.1669, 0.5492], ["Al", 0.6382, 0.2239, 0.8207], ["O", 0.6251, 0.6258, 0.4533], ["O", 0.4331, 0.4426, 0.7371], ["O", 0.8061, 0.3262, 0.8238], ["Al", 0.0414, 0.1703, 0.7561], ["O", 0.2608, 0.0151, 0.6628], ["O", 0.1104, 0.1131, 0.4456], ["O", 0.2986, 0.1834, 0.5869], ["O", 0.1014, 0.3846, 0.8642], ["Al", 0.0147, 0.0008, 0.8481], ["O", 0.21, 0.4777, 0.7796], ["O", 0.1306, 0.6499, 0.9788], ["O", 0.4556, 0.475, 0.4812], ["O", 0.5747, 0.1435, 0.5625], ["Al", 0.6308, 0.0806, 0.5132], ["O", 0.0881, 0.0324, 0.5622]]}, "definitions": "The barrier for holes is the channel's valence edge less the insulator's, and that for electrons is the insulator's conduction edge less the channel's. By our own rule, the glass's valence edge passes over one filled level for every 20 anions, which in oxides usually puts it 0.2 to 0.7 eV under the highest, and with nitrogen can put it further. Its conduction edge passes over up to as many empty levels that are spread over fewer than ten atoms.", "run_times": ["r²SCAN and HSE06 on the channel's crystal in our DFT code (8 atoms): 26 s on 16 vCPUs (Intel Xeon).", "melt, quench and vibrations of the glass with PET-MAD, 6 runs (115 atoms): 2,633 to 2,758 s each on 4 vCPUs (AMD EPYC).", "r²SCAN relaxation of the glass in our DFT code, 6 runs (115 atoms): 88 to 269 s each on 16 vCPUs (AMD EPYC).", "levels of the glass in our DFT code, once with HSE06 and twice with dielectric-dependent PBE0, 6 runs (115 atoms): 212 to 676 s each on 16 vCPUs (AMD EPYC, Intel Xeon).", "melt and quench of the insulator on the channel with PET-MAD, 10 runs (229 atoms): 524 to 1,152 s each on 16 vCPUs (AMD EPYC, Intel Xeon).", "r²SCAN relaxation of the stack in our DFT code, 10 runs (229 atoms): 95 to 261 s each on 16 vCPUs (AMD EPYC, Intel Xeon)."]}